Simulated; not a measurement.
{"formula": "Na2Co5Mo4O16Cl4", "space_group": "P-1", "property": "band gap", "method": {"name": "HSE06, without phonons or spin–orbit coupling", "program": "dft", "known_error": "In our tests on 44 magnetic insulators of 3d metals, HSE06 missed the measured gap, mostly an edge of absorption, by 0.7 eV on average, and was usually too wide."}, "notes": ["Excitations within a partly filled d shell can absorb light far below this gap.", "Coordinates of k are in the reciprocal axes of the conventional cell.", "The remaining notes are on the crystal's structure and ground state.", "The crystal's structure is within 0.1 Å of space group C2/m.", "r²SCAN+U can choose the wrong magnetic order, or give one to a crystal that really has none.", "With a U, an order of the d orbitals can distort a crystal far more than it really does."], "caution": "The crystal's structure or ground state is in some doubt; see the notes after the results.", "values": {"band_gap_eV": 3.52, "gap_type": "direct", "valence_top_at": "Γ", "conduction_bottom_at": "Γ", "least_direct_gap_eV": 3.52, "sizes_of_the_largest_moments_within_atomic_spheres_μB": {"Co": 2.6}}, "structure": {"cell": {"a": 6.95, "b": 6.95, "c": 10.644, "alpha": 75.02, "beta": 75.2, "gamma": 79.4}, "sites": [["Na", "2i", 0.3269, 0.3288, 0.0097], ["Co", "1a", 0, 0, 0], ["Co", "2i", 0.0863, 0.4432, 0.6341], ["Co", "2i", 0.4435, 0.0855, 0.6343], ["Mo", "2i", 0.0397, 0.0408, 0.3085], ["Mo", "2i", 0.4462, 0.447, 0.3459], ["O", "2i", 0.057, 0.7361, 0.638], ["O", "2i", 0.0963, 0.0997, 0.1324], ["O", "2i", 0.1393, 0.1389, 0.6301], ["O", "2i", 0.1885, 0.5154, 0.4167], ["O", "2i", 0.264, 0.9438, 0.361], ["O", "2i", 0.3945, 0.3939, 0.6285], ["O", "2i", 0.4745, 0.476, 0.177], ["O", "2i", 0.4849, 0.8112, 0.5832], ["Cl", "2i", 0.029, 0.6398, 0.1246], ["Cl", "2i", 0.3602, 0.9687, 0.8755]], "relaxed_in": "r²SCAN+U (U = 2.3 eV on Co and 2.7 eV on Mo)", "starting_structure": "a calculated one from the Materials Project"}, "ground_state": {"method": "r²SCAN+U", "program": "dft", "energy_above_hull_meV_per_atom": 1, "band_gap_eV": 2.8, "magnetic_order": "ferrimagnetic", "kind_of_order_is_decided_in_this_method": false}, "notes_on_the_results": {"notes": ["Both edges belong to the minority spin.", "The conduction bands are as low at the zone-boundary point k = (0, 0, 0.5), to within 0.01 eV.", "The remaining notes are on the crystal's structure and ground state.", "The crystal's relaxation began in space group C2/m with 31 atoms in the primitive cell, and didn't keep that symmetry.", "The magnetic order is undecided, since the lowest states are too close to rank with confidence.", "The gap depends on the order: in r²SCAN+U and on the same k-points, another state, with opposed spins and no net moment, has a gap that is 0.20 eV wider."]}, "run_times": {"this_property": ["HSE06 single point with band energies (31 atoms, 18 k-points, bands at 6 k-points, spin-polarised): 3.4 min on 16 vCPUs (AMD EPYC)."]}}